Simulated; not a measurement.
{"formula": "NaCu4S4", "space_group": "P-3m1", "property": "optical response and colour of a metal", "method": {"name": "r²SCAN", "program": "dft", "known_error": "In our tests on 21 metals, its reflectance near 633 nm missed the measured one by 4 percentage points in the median, but by 19 to 28 in copper, TiN and AuAl₂, and in an earlier test by 38 in VN."}, "notes": ["The spectrum is that of independent particles, without local fields or spin–orbit coupling. The free electrons' damping isn't calculated, but taken as 0.1 eV. The transitions between bands are smeared by 0.1 eV, and their lifetimes, which would smooth peaks and dips, are left out.", "A reflectance is a flat surface's at normal incidence, and the colour is that of its mirror reflection in daylight. They and ε are means over polarisations. The film is free-standing and has that mean ε, and the sunlight is AM1.5G. The sphere is far smaller than the wavelength, and a value for a range is a mean over photon energy.", "r²SCAN puts the filled d bands of Cu too high, so any transitions from them begin too low, in a true metal by some tenths of an eV.", "The lowest plasmon is taken as the first energy at which ε₁ rises through zero with an ε₂ under 2, or under 5 if that zero is sharp. The strongest peak of energy loss can lie far higher."], "values": {"unscreened_plasma_energy_of_free_electrons_eV": 2.87, "least_unscreened_plasma_energy_over_polarisations_eV": 0.24, "polarisation_of_plasmon_and_onset": "across c", "lowest_plasmon_eV": 1.52, "interband_onset_eV": null, "width_of_clear_window_above_plasmon_eV": 0.68, "reflectance_percent": {"450 nm": 27, "550 nm": 20, "633 nm": 13, "650 nm": 12}, "permittivity_at_633_nm": {"ε1": 4.6, "ε2": 0.69}, "interband_ε2": {"0.5 eV": 11, "0.75 eV": 2.0, "1 eV": 1.8, "1.25 eV": 1.1, "1.5 eV": 1.9, "2 eV": 0.56, "3 eV": 4.9, "5 eV": 7.4}, "colour_CIELAB": {"L*": 50, "a*": -5, "b*": -12, "C*": 13}, "sunlight_absorbed_by_an_opaque_piece_percent": 67, "daylight_through_a_10_nm_film_percent": 81, "width_of_hyperbolic_range_eV": 0.69, "absorption_of_a_small_sphere_in_water_um2_per_um3": {"400 to 700 nm": 6.6, "700 to 1350 nm": 19}, "mean_interband_ε2_from_800_to_2500_nm": 2.5}, "structure": {"cell": {"a": 3.797, "c": 12.087}, "sites": [["Na", "1a", 0, 0, 0], ["Cu", "2d", "1/3", "2/3", 0.1863], ["Cu", "2d", "1/3", "2/3", 0.6471], ["S", "2c", 0, 0, 0.4128], ["S", "2d", "1/3", "2/3", 0.8405]], "relaxed_in": "r²SCAN", "starting_structure": "a calculated one from the Materials Project"}, "ground_state": {"method": "r²SCAN", "program": "dft", "energy_above_hull_meV_per_atom": 8, "magnetic_order": "none"}, "notes_on_the_results": {"notes": ["The free electrons' plasma energy is 2.87 eV (3.5 across c and 0.2 along c). The plasmon is given for light polarised across c, where the crystal conducts best. With the transitions between bands, the lowest plasmon lies at 1.52 eV, where that polarisation's ε₁ rises through zero and ε₂, with the free electrons' part, is 0.73. By axis, the lowest plasmons are: 1.52 eV across c and none under 8 eV (a zero at 0.69 eV is too damped) along c.", "Up to 8 eV, the mean ε₂ of the transitions between bands has local peaks of 2.0 at 1.5 eV, 5.1 at 3.0 eV and 7.6 at 4.6 eV. For light polarised across c, the ε₂ of the transitions between bands is already over 1 at 0.3 eV, the lowest energy that is looked at, so no onset is given. But it falls under 1 higher up. Counting only energies below 5 eV, it stays there longest from 1.26 eV, and that stretch ends at 2.20 eV. It stays under 1 from the plasmon up to 2.20 eV, which is a clear window of 0.68 eV.", "At 633 nm, by axis, ε is 3.4 + 0.79i across c and 7.0 + 0.48i along c. Depending on the polarisation, it reflects 9% across c and 20% along c, a contrast of 11 points.", "Between 0.5 and 5 eV, a small sphere of it in water absorbs with its most prominent peak at 1.28 eV, where its cross-section for each volume is 61 μm² per μm³ and ε is −3.2 + 1.5i for the polarisation that absorbs most. The sphere's plasmon needs ε₁ near −3.5 and a small ε₂.", "From 0.76 eV to 1.45 eV the crystal is hyperbolic: ε₁ is negative for one polarisation and positive for another, and in both larger in size than ε₂. The loss matters least at 0.88 eV, where ε is −13 + 2.5i across c and 6.3 + 1.5i along c. Its lower end is set by the positive ε₁, and just beyond it ε is 2.3 + 2.6i along c. Its upper end is set by the negative ε₁, and just beyond it ε is −0.68 + 0.78i across c."]}, "run_times": {"this_property": ["r²SCAN single point with independent-particle optics (9 atoms, 576 k-points, 46 empty bands): 12 min on 4 vCPUs (AMD EPYC)."]}}